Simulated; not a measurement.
{"formula": "Ta5B2P", "space_group": "I4/mcm", "property": "optical response and colour of a metal", "method": {"name": "r²SCAN", "program": "dft", "known_error": "In our tests on 21 metals, its reflectance near 633 nm missed the measured one by 4 percentage points in the median, but by 19 to 28 in copper, TiN and AuAl₂, and in an earlier test by 38 in VN."}, "notes": ["The spectrum is that of independent particles, without local fields or spin–orbit coupling. The free electrons' damping isn't calculated, but taken as 0.1 eV. The transitions between bands are smeared by 0.1 eV, and their lifetimes, which would smooth peaks and dips, are left out.", "A reflectance is a flat surface's at normal incidence, and the colour is that of its mirror reflection in daylight. They and ε are means over polarisations. The film is free-standing and has that mean ε, and the sunlight is AM1.5G. The sphere is far smaller than the wavelength, and a value for a range is a mean over photon energy.", "The lowest plasmon is taken as the first energy at which ε₁ rises through zero with an ε₂ under 2, or under 5 if that zero is sharp. The strongest peak of energy loss can lie far higher. Over 8 eV ε₁ often grazes zero, so the plasmon can be many eV wide, and another zero could have counted. Its energy hasn't been tested against measurement."], "values": {"unscreened_plasma_energy_of_free_electrons_eV": 3.52, "polarisation_of_plasmon_and_onset": "none, as they are those of the mean ε", "lowest_plasmon_eV": 22.95, "interband_onset_eV": null, "reflectance_percent": {"450 nm": 48, "550 nm": 52, "633 nm": 53, "650 nm": 53}, "permittivity_at_633_nm": {"ε1": 3.3, "ε2": 22}, "interband_ε2": {"0.5 eV": 59, "0.75 eV": 51, "1 eV": 40, "1.25 eV": 33, "1.5 eV": 28, "2 eV": 22, "3 eV": 16, "5 eV": 11}, "colour_CIELAB": {"L*": 77, "a*": 1, "b*": 4, "C*": 4}, "sunlight_absorbed_by_an_opaque_piece_percent": 44, "daylight_through_a_10_nm_film_percent": 22, "width_of_hyperbolic_range_eV": 0.0, "absorption_of_a_small_sphere_in_water_um2_per_um3": {"400 to 700 nm": 13, "700 to 1350 nm": 4.6}, "mean_interband_ε2_from_800_to_2500_nm": 41}, "structure": {"cell": {"a": 6.167, "c": 11.47}, "sites": [["Ta", "4c", 0, 0, 0], ["Ta", "16l", 0.1669, 0.6669, 0.1411], ["B", "8h", 0.3827, 0.8827, 0], ["P", "4a", 0, 0, 0.25]], "relaxed_in": "r²SCAN", "starting_structure": "a calculated one from the Alexandria database"}, "ground_state": {"method": "r²SCAN", "program": "dft", "energy_above_hull_meV_per_atom": 0, "magnetic_order": "none"}, "notes_on_the_results": {"notes": ["The free electrons' plasma energy is 3.52 eV (3.5 across c and 3.6 along c). The mean ε₁ first rises through zero at 0.91 eV, but with an ε₂ of 44 that is too damped to count as a plasmon. The lowest zero that is sharp, or has little loss, is the plasmon at 22.95 eV.", "The mean ε₂ of the transitions between bands is already over 1 at 0.3 eV, the lowest energy that is looked at, so no onset is given. A clear window, in which it stays under 1 just above the plasmon, is looked for only where the plasmon lies under 5 eV.", "The absorption of a small sphere of it in water has no strong, clear peak between 0.5 and 5 eV, but rises to 36 μm² per μm³ by 5 eV. The sphere's plasmon needs ε₁ near −3.5 and a small ε₂.", "From 6.20 eV to 6.83 eV, ε₁ is negative for one polarisation and positive for another, and that is the widest of several such stretches. But to count as hyperbolic it has to be larger in size than ε₂ in both, and no such range is 0.05 eV wide. Within that stretch it comes nearest at 6.33 eV, where ε is 0.67 + 11i across c and −0.74 + 12i along c."]}, "run_times": {"this_property": ["r²SCAN single point with independent-particle optics (16 atoms, 288 k-points, 144-point k-mesh for the optics, 195 bands, k·p interpolation between the k-points): 1.8 min on 4 vCPUs (AMD EPYC)."]}}